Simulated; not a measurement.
{"formula": "Ag15InSn4", "space_group": "P4/mmm", "property": "orbital make-up of the electronic states", "method": {"name": "r²SCAN, with Löwdin's projections of the states", "program": "our DFT code", "known_error": "In our tests on 61 crystals, our DFT code and VASP agreed within 0.05 eV on a centre and 1 point on a share nine times in ten, but another choice of orbitals often changes a share by 10 to 60% of itself, and typically moves a centre by 0.1 eV, or by 0.3 for an early metal's d and 0.7 for a metal's p."}, "notes": ["Our DFT code projects the states on free atoms' orbitals, made orthogonal by Löwdin's method, and our own script averages over energy, so counts and shares are approximate.", "A shell's centre is the mean energy of the middle 80% of its filled states, over all its element's atoms, and its marks are the means around their 10% and 90% points. Its count includes its share of the bonds, so a formally empty shell has one too.", "Energies are from the Fermi level, and states are counted down to −12 eV, or −17 for In 5s, In 5p, Sn 5s and Sn 5p. A shell may have gaps between its marks, so its centre is a mean and needn't be a level. Weight in a distant band can pull a mark far out, and the centre too.", "Densities of states are of both spins, and are converged to about 5%, except beside narrow peaks and in dips. Those at the Fermi level are averaged over about 0.1 eV, so beside a steep edge they take in its tail.", "The rest of the states lies in shells that aren't named, such as most elements' outer s, or in no orbital, as between the atoms. Most metals' empty p shells aren't projected on, so their neighbours' counts and shares take in part of that weight.", "These states are calculated without spin–orbit coupling, which would split In 5p and Sn 5p.", "The remaining notes are on the crystal's structure and ground state.", "r²SCAN puts grey tin, the reference for Sn, about 0.1 eV per atom too far below white tin, the metal (against the real difference in Mehl et al., arXiv:2010.07168). So a metal's formation energy can be about 0.1 eV too high for each Sn atom, as our fit to measured intermetallics also finds, with a wide scatter. That changes its energy above the hull only where elemental Sn is a competing phase."], "structure": {"cell": {"a": 4.216, "c": 21.106}, "sites": [["Ag", "1a", 0, 0, 0], ["Ag", "2e", 0, 0.5, 0.5], ["Ag", "2g", 0, 0, 0.199], ["Ag", "2g", 0, 0, 0.3995], ["Ag", "4i", 0, 0.5, 0.0985], ["Ag", "4i", 0, 0.5, 0.2992], ["In", "1c", 0.5, 0.5, 0], ["Sn", "2h", 0.5, 0.5, 0.199], ["Sn", "2h", 0.5, 0.5, 0.3996]], "relaxed_in": "r²SCAN", "starting_structure": "a calculated one from the Alexandria database"}, "values": {"filled_shells": {"Ag 4d": {"electrons_per_atom": 9.8, "centre_eV": -5.04, "lower_mark_eV": -6.1, "upper_mark_eV": -3.9}, "In 5s": {"electrons_per_atom": 1.4, "centre_eV": -5.94, "lower_mark_eV": -8.2, "upper_mark_eV": -1.4}, "In 5p": {"electrons_per_atom": 2.5, "centre_eV": -3.34, "lower_mark_eV": -6.4, "upper_mark_eV": -0.5}, "Sn 5s": {"electrons_per_atom": 1.7, "centre_eV": -7.42, "lower_mark_eV": -9.5, "upper_mark_eV": -1.8}, "Sn 5p": {"electrons_per_atom": 3.1, "centre_eV": -3.33, "lower_mark_eV": -6.4, "upper_mark_eV": -0.5}}, "states_at_the_fermi_level_per_eV_per_atom": 0.31, "mean_states_per_eV_per_atom_in_ranges_from_the_fermi_level": {"−1.5 to 0 eV": 0.33, "−0.3 to 0 eV": 0.32, "0 to 0.3 eV": 0.3, "0 to 1.5 eV": 0.26}, "shares_at_the_fermi_level_percent": {"Sn 5p": 41, "Ag 4d": 13, "In 5p": 9, "Sn 5s": 6, "In 5s": 2, "the rest": 29}, "states_at_the_fermi_level_per_eV_per_atom_of_its_element": {"Ag 4d": 0.054, "In 5s": 0.12, "In 5p": 0.55, "Sn 5s": 0.095, "Sn 5p": 0.64}}, "ground_state": {"method": "r²SCAN", "program": "our DFT code", "energy_above_hull_meV_per_atom": 40, "magnetic_order": "none"}, "notes_on_the_results": {"notes": ["Within 1.5 eV of the Fermi level the density of states, per eV and atom and averaged over about 0.1 eV, is highest (0.37) at −1.20 eV. Within 1.5 eV of the Fermi level it is lowest (0.24) at +1.05 eV."]}, "run_times": {"this_property": ["Our DFT code, r²SCAN single point with density of states (20 atoms, 243 k-points, 1,024-point k-mesh for the density of states): 66 s on 16 vCPUs (Intel Xeon)."]}}